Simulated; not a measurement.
{"formula": "TlPO4", "space_group": "Cmcm", "property": "relaxed structure and formation energy", "method": {"name": "r²SCAN", "program": "our DFT code", "known_error": "On oxides and halides in our tests, it missed measured formation enthalpies by 0.07 eV per atom and volumes by 1% on average. Its competing phases and elements may have used any of our builds. Put on one zero, their energies agreed within 0.13 meV per atom in nine of ten, but about one magnetic run in fifty ended in another state."}, "notes": ["A learned potential took the relaxation's first steps, and DFT finished it. No distortion of lower symmetry was looked for, except any that an order of spins or orbitals brings, so the crystal may be unstable against one.", "The values with spin–orbit coupling rest on a further run, with no atom moved. All the others leave it out. In our tests on six compounds, our DFT code and VASP differed by 0.01 eV per atom on average in the coupling's effect on the formation energy.", "The hull is built from a list of measured and predicted phases of these elements, in the same method. Most of those were relaxed by a learned potential and then loosely by DFT, which in a few left the potential's cell as it was.", "Without spin–orbit coupling, which lowers free atoms of Tl, Pb, Bi and Po, the cohesive energy is too high.", "A label such as O1 counts that element's sites, in the structure's order.", "The formation energy is relative to hcp Tl, black P (measured enthalpies usually start from red P or else from white P, which lies higher) and O₂ molecules.", "The gap in r²SCAN is typically 20 to 30% too narrow, by our tests."], "values": {"formation_energy_eV_per_atom": -1.764, "energy_above_hull_meV_per_atom": 0, "cohesive_energy_eV_per_atom": 4.57, "band_gap_eV": 1.43, "gap_is_direct": false, "least_direct_gap_eV": 1.73, "density_g_per_cm3": 6.31, "volume_Å3_per_atom": 13.13, "magnetic_order": "none", "formation_energy_with_spin_orbit_eV_per_atom": -1.744, "band_gap_with_spin_orbit_eV": 1.45, "least_direct_gap_with_spin_orbit_eV": 1.75, "dimensions_of_bonding": 3, "is_polar": false, "nearest_neighbours_Å": {"P–O": 1.52, "Tl–O": 2.14}, "neighbours": {"Tl": "6 O (2 at 2.14 and 4 at 2.32 Å) [TlO₆ octahedron, angles 77 to 103°]", "P": "4 O (2 at 1.52 and 2 at 1.56 Å)", "O1": "1 P at 1.52 Å and 1 Tl at 2.14 Å (P–O–Tl 134°)", "O2": "1 P at 1.56 Å and 2 Tl at 2.32 Å"}, "shortest_distances_of_other_pairs_Å": {"Tl–Tl": 3.58}, "lowest_mixture_of_other_formulas": [{"formula": "Tl2P2O7", "space_group": "P-1", "share_of_atoms": 0.917, "formation_energy_eV_per_atom": -1.898, "structure_is_from": "OQMD"}, {"formula": "O2", "space_group": "C2/m", "share_of_atoms": 0.083, "formation_energy_eV_per_atom": -0.028, "structure_is_from": "the Materials Project"}], "energy_above_that_mixture_meV_per_atom": -21}, "measured": ["Measured at an unlisted temperature: a = 5.395 Å, b = 8.010 Å and c = 7.071 Å (Mooney, Acta Crystallographica 9, 113, 1956; COD 2310637). The relaxed volume is 3.1% larger. In the measured cell, the relaxed fractional coordinates put every atom within 0.10 Å of its measured place.", "Measured: volume 12.73 Å³/atom (diffraction)."], "structure": {"cell": {"a": 5.441, "b": 8.097, "c": 7.151}, "sites": [["Tl", "4a", 0, 0, 0], ["P", "4c", 0, 0.3546, 0.25], ["O", "8f", 0, 0.2577, 0.0673], ["O", "8g", 0.2335, 0.467, 0.25]], "relaxed_in": "r²SCAN", "before_relaxation": {"source": "a measured one from the Crystallography Open Database", "space_group": "Cmcm", "cell": {"a": 5.395, "b": 8.01, "c": 7.071}, "sites": [["Tl", "4a", 0, 0, 0], ["P", "4c", 0, 0.358, 0.25], ["O", "8f", 0, 0.246, 0.07], ["O", "8g", 0.236, 0.47, 0.25]]}}, "notes_on_the_results": {"notes": ["Through its 6 O, Tl shares edges with 2 Tl, and corners with 6 P. Through its 4 O, P shares corners with 6 Tl.", "Another structure of this formula, one built by analogy with a form of InPO₄, in space group Pnma, lies 2 meV per atom above the crystal, which counts as a tie, and its volume is about 2% larger.", "The relaxed crystal is itself among the listed phases, one from the Materials Project, and the Materials Project or the COD lists a sample in its space group.", "No moments survive from a start with parallel spins.", "The band gap is indirect, from the zone-boundary point k = (0, 1, 0) to Γ. The least direct gap lies at Γ. Here k is in the reciprocal axes of the conventional cell."]}, "run_times": {"relaxation_and_ground_state": ["Our DFT code, r²SCAN single point, 3 runs (12 atoms): from 4 s (48 k-points) to 12 s (240 k-points) on 4 vCPUs, summing to 25 s.", "Our DFT code, r²SCAN relaxation (12 atoms, 60 k-points, 6 steps): 13 s on 4 vCPUs (Intel Xeon Platinum 8488C).", "Our DFT code, r²SCAN single point with band energies, 2 runs (12 atoms, 60 k-points): 7 s (bands at 8 k-points) and 17 s (bands at 91 k-points) on 4 vCPUs (Intel Xeon).", "Our DFT code, r²SCAN+SOC single point with band energies (12 atoms, 48 k-points, bands at 12 k-points): 12 s on 4 vCPUs (Intel Xeon 6975P-C).", "Together these used 4.9 vCPU-minutes."]}}